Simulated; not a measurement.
{"formula": "Dy2CuB8O16", "space_group": "P2_1/c", "property": "lattice thermal conductivity", "of": {"temperature_K": 600}, "method": {"name": "the phonons' Boltzmann equation with three-phonon, four-phonon and isotope scattering but none by spins, and wave-like tunnelling between branches, on forces from r²SCAN", "program": "Our DFT code, phono3py 4.13 and FourPhonon 1.3, with our own scripts for the force constants", "known_error": "In our test of r²SCAN near 300 K on 44 crystals that are bonded in three dimensions, it lay typically 13% above single crystals' measured values and 50% above polycrystals', and one in ten was off by a factor of 2. None of those was a metal or a magnet, or held hydrogen."}, "notes": ["The conductivity is a mean over directions, for the perfect lattice as it is at 0 K, whether or not that survives to this temperature.", "The force constants were fitted to the forces in 70 randomly displaced supercells, with Born charges found by perturbation theory in our DFT code with PBEsol+U, on the crystal as relaxed in that, with a U of 7 eV on Cu.", "The forces are those of the ferromagnetic state that was calculated, at 0 K. Heat that the spins carry is left out, and so is their scattering of phonons. That scattering would lower the lattice's part, above all where the spins are disordered. In our test at 300 K, MnF₂, MnO and MnTe, and NiO and Fe₂O₃ with a U, came out at 0.7 to 1.4 times their measured conductivities, but Cr₂O₃ at 3.4 times.", "The strongest bonds set the cubic forces' share, which says little of a loosely held atom.", "The carriers' medians are weighted by the heat that each mode carries, and that of the free path needn't be the product of the other two. These medians follow whichever modes still carry the heat, so more scattering can raise them.", "The carriers' speed along a direction is only its part that way, and the figures that name no direction are of the mean.", "Branches are counted from the lowest at each wavevector.", "The phonons' mesh has 75 wavevectors, and a listed mode's share of the heat is that of all its equivalent wavevectors together. The modes nearest Γ also stand for the longer waves that the mesh misses, so their shares, and those of the lowest frequencies, depend on the mesh. The four-phonon rates are sampled at random, so the lifetime and share of a mode that is scattered mostly that way can be far off.", "Tunnelling between branches is in the conductivity, and is left out of the shares of the heat and of the medians.", "The 4f levels of Dy, which scatter phonons and hold heat in a real crystal, are left out.", "An element's sites are numbered in the order in which the structure lists them.", "The heat capacity and the diffusivity too are the vibrations' alone.", "Wavevectors q are in the reciprocal axes of the conventional cell.", "Our tests of these vibrations against measurement had no crystal with a partly filled 4f shell in the core.", "The remaining notes are on the crystal's structure and ground state.", "Dy is calculated as trivalent, with its 4f electrons held in the core, so their moment and levels are left out. Its PAW file is pslibrary's, regenerated with an added f projector that was set by agreement with VASP.", "r²SCAN can choose the wrong magnetic order, or give one to a crystal that really has none."], "caution": "The crystal's structure or ground state is in some doubt; see the notes after the results.", "values": {"conductivity_W_per_m_K": 2.7, "conductivity_by_axis_W_per_m_K": {"a": 4.1, "b": 2.3, "c": 1.7}, "isotopically_pure_conductivity_W_per_m_K": 2.7, "conductivity_in_100_nm_grains_W_per_m_K": 2.5, "conductivity_by_axis_within_one_100_nm_grain_W_per_m_K": {"a": 3.9, "b": 2.1, "c": 1.5}, "frequency_below_which_heat_is_carried_in_100_nm_grains_cm-1": {"50%": 95, "90%": 779}, "percent_of_heat_by_the_lowest_three_branches_in_100_nm_grains": 38, "lattice_thermal_diffusivity_mm2_per_s": 0.78, "isochoric_heat_capacity_MJ_per_m3_K": 3.43, "heat_carriers": {"median_free_path_nm": 5.5, "median_speed_km_per_s": 2.7, "median_lifetime_ps": 2.1, "percent_of_heat_capacity_that_carries_half_the_heat": 1.1}, "heat_carriers_along_the_best_direction": {"median_speed_km_per_s": 2.4, "median_lifetime_ps": 0.88, "percent_of_heat_capacity_that_carries_half_the_heat": 2.2}, "heat_carriers_along_the_worst_direction": {"median_speed_km_per_s": 2.4, "median_lifetime_ps": 2.8, "percent_of_heat_capacity_that_carries_half_the_heat": 0.32}, "frequency_below_which_heat_is_carried_cm-1": {"50%": 83, "90%": 724}, "percent_of_heat_by_frequency_cm-1": {"0 to 100": 56, "100 to 200": 15, "200 to 300": 6, "300 to 400": 3, "400 to 500": 2, "500 to 600": 3, "600 to 700": 3, "700 to 800": 3, "800 to 900": 4, "over 900": 4}, "percent_of_heat_by_branch": {"1": 21, "2": 18, "3": 3, "4": 6, "5": 5, "6": 2, "7 to 162": 46}, "modes_that_carry_the_most_heat": [{"branch": 2, "at": "q = (0, 1/5, 0)", "equivalent_wavevectors": 2, "frequency_cm-1": 44, "speed_km_per_s": 5.2, "lifetime_ps": 9.2, "percent_of_heat": 4.2}, {"branch": 2, "at": "q = (0, 1/5, 1/5)", "equivalent_wavevectors": 4, "frequency_cm-1": 53, "speed_km_per_s": 4.3, "lifetime_ps": 5.4, "percent_of_heat": 4.1}, {"branch": 4, "at": "q = (0, 0, 1/5)", "equivalent_wavevectors": 2, "frequency_cm-1": 62, "speed_km_per_s": 5.2, "lifetime_ps": 4.9, "percent_of_heat": 3.5}, {"branch": 1, "at": "q = (0, 0, 1/5)", "equivalent_wavevectors": 2, "frequency_cm-1": 27, "speed_km_per_s": 2.4, "lifetime_ps": 16, "percent_of_heat": 2.4}, {"branch": 1, "at": "q = (1/3, 1/5, 0)", "equivalent_wavevectors": 4, "frequency_cm-1": 38, "speed_km_per_s": 2.7, "lifetime_ps": 7.0, "percent_of_heat": 2.2}, {"branch": 8, "at": "q = (1/3, 0, 1/5)", "equivalent_wavevectors": 2, "frequency_cm-1": 104, "speed_km_per_s": 5.5, "lifetime_ps": 3.3, "percent_of_heat": 2.1}, {"branch": 8, "at": "q = (1/3, 0, −1/5)", "equivalent_wavevectors": 2, "frequency_cm-1": 102, "speed_km_per_s": 5.9, "lifetime_ps": 2.8, "percent_of_heat": 2.1}, {"branch": 1, "at": "q = (1/3, 0, 0)", "equivalent_wavevectors": 2, "frequency_cm-1": 32, "speed_km_per_s": 2.8, "lifetime_ps": 8.7, "percent_of_heat": 1.9}], "heat_capacity_weighted_anharmonic_linewidth_percent_of_frequency": 3.8, "cubic_forces_at_classical_thermal_displacements_percent_of_harmonic": 17, "four_phonon_percent_of_heat_carrying_phonons_scattering": 20, "tunnelling_percent_of_conductivity": 38}, "structure": {"cell": {"a": 10.203, "b": 8.424, "c": 6.149, "beta": 90.28}, "sites": [["Dy", "4e", 0.3179, 0.0057, 0.0042], ["Cu", "2a", 0, 0, 0], ["B", "4e", 0.1187, 0.1915, 0.3835], ["B", "4e", 0.126, 0.6938, 0.1208], ["B", "4e", 0.3061, 0.0031, 0.505], ["B", "4e", 0.5, 0.6825, 0.8855], ["O", "4e", 0.0039, 0.6252, 0.1494], ["O", "4e", 0.1366, 0.156, 0.9383], ["O", "4e", 0.1416, 0.6537, 0.5652], ["O", "4e", 0.2254, 0.0922, 0.3508], ["O", "4e", 0.2339, 0.5962, 0.157], ["O", "4e", 0.3794, 0.1098, 0.6526], ["O", "4e", 0.3894, 0.5887, 0.8563], ["O", "4e", 0.4938, 0.6628, 0.4365]], "relaxed_in": "r²SCAN", "starting_structure": "a measured one from the Crystallography Open Database"}, "ground_state": {"method": "r²SCAN", "program": "our DFT code", "energy_above_hull_meV_per_atom": 23, "magnetic_order_without_4f_moments": "ferromagnetic", "kind_of_order_is_decided_in_this_method": false}, "notes_on_the_results": {"notes": ["The conductivity would be 22% higher without four-phonon scattering, and unchanged in the relaxation-time approximation.", "Our own correction for the longest sound waves, which phono3py's mesh samples poorly, gives 10% of the conductivity.", "The grains' walls are taken to scatter every phonon. The conductivity in grains includes 1.0 W/(m K) of tunnelling, which was calculated again with the walls' scattering added to the modes' widths. The values by axis within one grain include tunnelling.", "Tunnelling isn't calculated again for the mean values without four-phonon scattering and with one isotope of each element, but is held at 1.0 W/(m K).", "By the fitted force constants, the lowest optical mode at Γ is 36 cm⁻¹, with 50% of its kinetic energy on Dy and 45% on O (15% on O7 and 12% on O6); and the lowest mode of the waves that double the cell, at q = (1/2, 0, 0), is 43 cm⁻¹, moving the atoms mostly along c, with 62% of its kinetic energy on Dy and 29% on O. Under 40 cm⁻¹ the fit can be off by tens of cm⁻¹, and can hide a weak instability. A mode can be low because its atoms are heavy, so these shares needn't show which atom is held most loosely.", "A separate calculation of its harmonic spectrum, by frozen waves, found no imaginary mode at its own wavevectors.", "The remaining notes are on the crystal's structure and ground state.", "The magnetic order is undecided, since the lowest states are too close to rank with confidence.", "The gap depends on the order: in r²SCAN and on the same k-points, another state, with opposed spins and no net moment, has a gap that is 0.08 eV wider.", "Without a U, the gap in r²SCAN of a compound with moments on an open d shell can be several times too narrow."]}, "run_times": {"this_property": ["Drawing of randomly displaced supercells: 10 s on 4 vCPUs (Intel Xeon).", "Our DFT code, r²SCAN single point, 74 runs (spin-polarised): from 34 s (270 atoms, 2 k-points) to 6.7 min (270 atoms, 6 k-points) on 16 vCPUs, summing to 1.7 h.", "Our DFT code, PBEsol+U single point, 2 runs (54 atoms, 24 k-points, spin-polarised): 20 to 24 s each on 16 vCPUs (AMD EPYC).", "Our DFT code, PBEsol+U search for the lowest filling of the orbitals (54 atoms, 6 k-points, spin-polarised, light settings): 23 s on 4 vCPUs (AMD EPYC).", "Our DFT code, PBEsol+U relaxation, 2 runs (54 atoms, spin-polarised): 96 s (72 k-points, 2 steps) and 2.6 min (24 k-points, 10 steps) on 16 vCPUs (AMD EPYC).", "Our DFT code, PBEsol+U single point with band energies, 2 runs (54 atoms, 72 k-points, spin-polarised): 61 s (bands at 30 k-points) and 63 s (bands at 55 k-points) on 16 vCPUs (AMD EPYC).", "Our DFT code, PBEsol+U DFPT permittivity and Born charges with their ground state (54 atoms, 36 k-points, 144-point k-mesh for the field's response in a reduced basis, spin-polarised): 13 min on 32 vCPUs (Intel Xeon).", "phono3py and FourPhonon, phonon Boltzmann transport with three-phonon scattering and randomly sampled four-phonon processes, after a fit of force constants to given forces (54 atoms, 75 three-phonon q-points): 31 min on 16 vCPUs (Intel Xeon).", "Together these used 45 vCPU-hours."]}}